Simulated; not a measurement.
{"fragment": "HCO", "formula": "CHO", "covered_by": "Me-amd*, 4 in the cell, or 2.5 a nm²", "abbreviations": {"Me-amd": "N,N'-dimethylacetamidinate, C4H9N2"}, "face": "Rh(111)", "about": "Part of a network of reactions for the thermal atomic layer deposition of Rh on itself. The slab was cut from the crystal at rev-vdW-DF2's lattice (a = 3.811 Å), and is 6.6 Å thick, with its lowest 50% of atoms held. In rev-vdW-DF2's tests of this slab with Cl, CO and an adatom, a finer k-mesh than the energies' moved an energy of adsorption by up to 0.01 eV (0.6%), a wider cell (where the site was the same) by 0.04 eV (2.1%), and more held layers by 0.06 eV (3.0%), where the percentages are of those energies' mean size. The clean slab has no moment in rev-vdW-DF2, but r²SCAN+rVV10 has a magnetic state that is 3 meV an atom lower, which isn't used.", "method": "Plane-wave PAW DFT in our DFT code. rev-vdW-DF2 made the structures and vibrations, from starts that learned potentials proposed, and r²SCAN+rVV10, optB88-vdW and RPBE are single points on those structures. optB88-vdW is close kin to rev-vdW-DF2, so their agreement shows little. RPBE has no dispersion, so it binds large fragments too weakly, to the slab and to each other. A star marks what is adsorbed. Energies are electronic, with no zero-point energy unless they say so. PET-MAD ran with D3 dispersion. The slab is Rh100, with its lowest 50 atoms held, in a cell of 1.57 nm² by 25 Å, with a dipole correction. Its k-mesh is 2×2 shifted for structures and 3×3 for energies, which are extrapolated from a Gaussian smearing of 0.2 eV. Each energy had a search for lower electronic states. rev-vdW-DF2's also tested for a magnet, and the other methods have spin only where it found one. In a bond or a structure the slab's atoms are marked (s) and the layer's (l), and z is from the slab's highest atom under the layer alone. Atoms count as bonded within 1.22 times the sum of their covalent radii plus 0.1 Å, and hollows of different stacking aren't told apart. Wavenumbers are with the slab held still, so by the reduced mass the stretch of a bond to one of its atoms is too low, by up to about half where that atom is much the lighter. The layer is held still too, so the stretch of a heavy atom's bond to one of its light atoms can be several times too low. The layer's copies are spectators, and whatever the equation names is added to them. Every structure has that same count, which stay whole on the slab but are arranged anew, and its energy is taken against the layer alone, as its own search arranged it, which needn't be the lowest way. What is added can squeeze the spectators into the rest of a small cell, which can cost more than on a wide face at this coverage. Only a metal atom that is added, bare or in a complex, may bond to spectators, and not if one of its ligands is their like. Any other bond to one counts as another species, and so as another step. Whether such a layer would form, or last at a process's temperature, isn't tested here.", "the_layer_alone_in_rev-vdW-DF2": {"copies_by_their_bonds": {"N to 1 Rh (×2)": 4}}, "known_errors": ["Against 9 binding energies of H, O and small molecules on Ru, Rh and Ir, derived from measurements, the mean absolute error was 0.33 eV (29% of the mean size) in rev-vdW-DF2, 0.49 (43%) in r²SCAN+rVV10, 0.33 (29%) in optB88-vdW and 0.29 (25%) in RPBE. In rev-vdW-DF2, all of them were too strong. RPBE's error is mostly that of NH₃ and two alkanes, which it binds too weakly or not at all. In rev-vdW-DF2, 7 differences between them of over 0.2 eV (0.61 on average) were 25% off, and 100% had the right sign. So rev-vdW-DF2 missed our pass mark (0.2 eV and 25%, with differences under 50% off and 85% right in sign). Trends between faces are barely tested. No measured case had a halogen, a precursor or a large ligand, or was on Mo or a compound.", "That check is of clean faces. Among spectators only two values were checked, water's binding among O on Ru and CO's barrier to burning among O on Rh (with 0.44 of a layer, against the measured 0.5), and the mean absolute error was 0.18 eV (20% of the mean size) in rev-vdW-DF2, 0.33 (37%) in r²SCAN+rVV10, 0.18 (21%) in optB88-vdW and 0.27 (30%) in RPBE. These are too few for a pass.", "A lower arrangement may exist. A fragment that is no step's reactant has seldom had such a start.", "Of 161 random states and tops on covered faces, a search twice as long from another seed found one lower by over 0.1 eV for 29 (18%), by 1.12 eV at most, and only a higher one for 25. It found one for 1 of the 2 that had none.", "In 14 random cases with no spin in the narrower cells, VASP's r²SCAN+rVV10 gave the saddles' heights over their two ends within 0.008 eV of this program's on average (1.0% of their mean size), and 0.04 eV at worst."], "search": "The learned potential PET-MAD relaxed 73 starts, and then 32 changes to the lowest. Some were set aside, as it broke up (7 starts). Another learned potential relaxed the lowest again. DFT relaxed 4 of the proposed structures.", "reaction": "CH4(g) + H2O(g) → HCO* + 2.5 H2(g)", "its_energy_eV": {"covered": {"rev-vdW-DF2": 1.08, "r²SCAN+rVV10": 1.15, "optB88-vdW": 1.02, "RPBE": 1.95, "range": "0.93 eV, 72% of their mean size (0.13 eV without RPBE)", "signs": "agree"}}, "in_rev-vdW-DF2": {"bonded": "C to 2 Rh; O to 1 Rh", "bonds_to_the_slab_Å": {"C1–Rh(s)": [2.07, 2.08], "O3–Rh(s)": [2.11]}, "own_bonds_Å": {"C1–H2": 1.11, "C1–O3": 1.3}, "bader_charge_e": -0.48, "bader_charges_e": {"C1": 0.5, "H2": 0.03, "O3": -1.01}, "work_function_eV": {"the_layer_alone": 3.09, "with_it": 3.14}, "wavenumbers_cm-1": "181 212 284 333 506 641 1146 1204 2797", "to_the_nearest_spectators_Å": ["H2–H(l) 2.99", "C1–H(l) 3.03", "O3–C(l) 3.08"], "structure_Å": "C1 0.00 0.00 1.51; H2 0.02 -0.76 2.33; O3 -0.02 1.24 1.90; Rh(s) 1.32 -0.36 -0.04; Rh(s) -1.34 -0.38 -0.03; Rh(s) -0.01 1.99 -0.08; H(l) -1.14 -3.38 3.19; H(l) -2.51 0.24 3.19; C(l) 0.03 4.23 2.67"}, "notes": ["So that value says nothing of the layer's effect, and isn't given."], "run_times": ["a search for a fragment's layers with the learned potential PET-MAD (220 atoms): 6,507 s on 16 vCPUs (AMD EPYC).", "anneals by molecular dynamics, and relaxations with a learned potential, and not DFT (160 atoms): 91 s on one shared H100.", "relaxations with a learned potential, and not DFT, 2 runs (160 to 163 atoms): 2 s each on one shared H100.", "rev-vdW-DF2 relaxation of a slab in our DFT code, 8 runs (160 to 163 atoms): 304 to 1,889 s each on 16 vCPUs (AMD EPYC, Intel Xeon).", "rev-vdW-DF2 single point on a slab in our DFT code, with a search for lower electronic states, 4 runs (160 to 163 atoms): 145 to 2,384 s each on 16 vCPUs (AMD EPYC, Intel Xeon).", "a search for a fragment's poses with the learned potential PET-MAD (103 atoms): 408 s on 16 vCPUs (Intel Xeon).", "a search for a fragment's poses among spectators with the learned potential PET-MAD (163 atoms): 1,110 s on 16 vCPUs (Intel Xeon).", "r²SCAN+rVV10 single point on a slab in our DFT code, with a search for lower electronic states, 2 runs (160 to 163 atoms): 426 to 431 s each on 16 vCPUs (AMD EPYC).", "optB88-vdW single point on a slab in our DFT code, with a search for lower electronic states, 2 runs (160 to 163 atoms): 114 to 123 s each on 16 vCPUs (AMD EPYC).", "RPBE single point on a slab in our DFT code, with a search for lower electronic states, 2 runs (160 to 163 atoms): 120 to 175 s each on 16 vCPUs (AMD EPYC, Intel Xeon).", "rev-vdW-DF2 force constants of an adsorbate by finite differences in our DFT code (163 atoms): 803 s on 16 vCPUs (AMD EPYC)."]}